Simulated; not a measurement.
{"formula": "PdCu2Au", "space_group": "Fm-3m", "property": "Bader charges", "method": {"name": "r²SCAN, with Bader's analysis of the density", "program": "our DFT code", "known_error": "In our tests on over 100 crystals, our DFT code's and VASP's mean charges of an element differed by 0.01 e in the median, and by about 0.3 e at most, in perchlorates, where our DFT code's match a calculation with all the electrons."}, "notes": ["A Bader charge is not an oxidation state: in a salt it's usually smaller, and in an alloy it also counts how the atoms share the space.", "Our own script averages the atoms' charges, and gives any maximum of the density on a bond between two like atoms of a non-metal or metalloid to those atoms.", "Electrons between the atoms, as in an electride, count as an atom's unless the density has a maximum there.", "The values leave out spin–orbit coupling."], "caution": "The crystal's structure or ground state is in some doubt; see the notes after the results.", "structure": {"cell": {"a": 6.044}, "sites": [["Pd", "4a", 0, 0, 0], ["Cu", "8c", 0.25, 0.25, 0.25], ["Au", "4b", 0.5, 0.5, 0.5]], "relaxed_in": "r²SCAN", "starting_structure": "a calculated one from the Materials Project"}, "values": {"mean_charges_e": {"Pd": -0.2, "Cu": 0.32, "Au": -0.43}, "mean_basin_volumes_Å3": {"Pd": 15.7, "Cu": 10.8, "Au": 18.0}}, "ground_state": {"method": "r²SCAN", "program": "our DFT code", "energy_above_hull_meV_per_atom": 14, "magnetic_order": "none"}, "notes_on_the_results": {"notes": ["The remaining notes are on the crystal's structure and ground state.", "The crystal lies 14 meV per atom above another structure of this formula, one from OQMD in space group I4/mmm."]}, "run_times": {"this_property": ["Our DFT code, r²SCAN single point with Bader charges (4 atoms, 16×16×16 k-mesh): 15 s on 4 vCPUs (Intel Xeon)."]}}